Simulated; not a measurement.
{"formula": "CePdSi", "space_group": "P6_3/mmc", "property": "magnetic ground state among collinear orders", "method": {"name": "r²SCAN", "program": "dft", "known_error": "On compounds of Ce, Yb and the actinides in our tests, it told rightly whether a magnet has a net moment or is an antiferromagnet in 29 of 41, and gave moments to 30 of 43 that have no magnetic order. Its competing phases and elements may have used any of our builds. Put on one zero, their energies agreed within 0.13 meV per atom in nine of ten, but about one magnetic run in fifty ended in another state."}, "notes": ["The moments are spins alone, and a site's is that within a sphere whose radius is about 0.4 of its atom's shortest bond.", "r²SCAN leaves the 4f electron of trivalent Ce at the Fermi level, which can make an insulator a metal. A partly filled 4f shell has several states in r²SCAN, and a calculation can end in one that is up to 0.1 eV per atom above the lowest.", "r²SCAN can give a metal moments that are too large, or that the real one lacks, and can choose the wrong order.", "The moment on Ce is the spin alone, without the orbital moment, which opposes the spin and is usually larger."], "caution": "Some of these results are doubtful; see the notes after them.", "values": {"magnetic_order": "antiferromagnetic", "kind_of_order_is_decided_in_this_method": true, "net_moment_μB_per_formula_unit": 0.0, "site_moments_μB": {"Ce": [0.83, -0.83]}, "list_of_orders": [{"order": "the ground state's order (spins opposed in none of the Ce–Ce pairs at 4.08 Å, 2/3 at 4.25 Å and 2/3 at 7.37 Å)", "energy_meV_per_magnetic_atom": -10.8}, {"order": "spins opposed in none of the Ce–Ce pairs at 4.08 Å, 2/3 at 4.25 Å and 1/3 at 7.37 Å", "energy_meV_per_magnetic_atom": -10.8}, {"order": "spins opposed in half of the Ce–Ce pairs at 4.08 Å, 2/3 at 4.25 Å and 2/3 at 7.37 Å", "energy_meV_per_magnetic_atom": -1.9}, {"order": "parallel spins", "energy_meV_per_magnetic_atom": 0}, {"order": "spins opposed in all of the Ce–Ce pairs at 4.08 Å, 2/3 at 4.25 Å and 2/3 at 7.37 Å", "energy_meV_per_magnetic_atom": 6.6}]}, "structure": {"cell": {"a": 4.255, "c": 8.145}, "sites": [["Ce", "2a", 0, 0, 0], ["Pd", "2c", "1/3", "2/3", 0.25], ["Si", "2d", "1/3", "2/3", 0.75]], "relaxed_in": "r²SCAN", "starting_structure": "a calculated one from the Alexandria database"}, "ground_state": {"method": "r²SCAN", "program": "dft", "energy_above_hull_meV_per_atom": 17}, "notes_on_the_results": {"notes": ["By their coarse meshes of k-points, the list's energies can be several meV off.", "The crystal's relaxation began in space group P6_3mc with 6 atoms in the primitive cell, and ended within 0.03 Å of the higher symmetry of space group P6_3/mmc.", "The crystal lies 17 meV per atom above another structure of this formula, one from the Materials Project in space group P2_1/c.", "Spins are parallel out to 4.07 Å, and opposed in 2/3 of the Ce–Ce pairs at 4.26 Å and in 2/3 at 5.89 Å. The spins form alternating (100) layers, 3.7 Å apart.", "This is the lowest state found from eight collinear starts. The list's distances and energies, per Ce, are from rougher runs with fewer k-points, on the structure relaxed from parallel spins. With the two compared states relaxed and with the full k-points, this state lies 11.1 meV per Ce below parallel spins. The list leaves out further states, from +5.1 up."]}}